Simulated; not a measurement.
{"formula": "Sc7Pd3", "space_group": "P6_3mc", "property": "relaxed structure and formation energy", "method": {"name": "r²SCAN", "program": "dft", "known_error": "On alloys and other crystals with few anions or none in our tests, it missed measured formation enthalpies by 0.05 eV per atom and volumes by 1.5% on average. Its competing phases and elements may have used any of our builds. Put on one zero, their energies agreed within 0.13 meV per atom in nine of ten, but about one magnetic run in fifty ended in another state."}, "notes": ["A learned potential took the relaxation's first steps, and DFT finished it. No distortion of lower symmetry was looked for, except any that an order of spins or orbitals brings, so the crystal may be unstable against one.", "The hull is built from a list of measured and predicted phases of these elements, in the same method. Most of those were relaxed by a learned potential and then loosely by DFT, which in a few left the potential's cell as it was.", "In our tests the cohesive energies of 22 transition metals missed by 0.4 eV per atom on average, and a compound carries its elements' errors in proportion.", "The states at the Fermi level are averaged over about 0.1 eV.", "A label such as Sc1 counts that element's sites, in the structure's order.", "The formation energy is relative to hcp Sc (ferromagnetic in r²SCAN, unlike the real metal; the moments lower that metal by about 40 meV per Sc atom) and fcc Pd (ferromagnetic in r²SCAN, unlike the real metal; the moments lower that metal by about 10 meV per Pd atom).", "Our list of phases has no other structure of this formula, so none was compared.", "r²SCAN can give a metal moments that are too large, or that the real one lacks, and can choose the wrong order."], "structure": {"cell": {"a": 9.251, "c": 5.832}, "sites": [["Sc", "2b", "1/3", "2/3", 0], ["Sc", "6c", 0.1256, 0.8744, 0.1756], ["Sc", "6c", 0.4625, 0.5375, 0.4737], ["Pd", "6c", 0.192, 0.808, 0.7422]], "relaxed_in": "r²SCAN", "before_relaxation": {"source": "a calculated one from the Alexandria database", "space_group": "P6_3mc", "cell": {"a": 9.238, "c": 5.854}, "sites": [["Sc", "2b", "1/3", "2/3", 0], ["Sc", "6c", 0.1254, 0.8746, 0.1755], ["Sc", "6c", 0.4628, 0.5372, 0.4609], ["Pd", "6c", 0.1929, 0.8071, 0.7367]]}}, "values": {"formation_energy_eV_per_atom": -0.531, "energy_above_hull_meV_per_atom": 65, "cohesive_energy_eV_per_atom": 4.58, "band_gap_eV": 0.0, "states_at_fermi_level_per_eV_per_atom": 1.19, "unenhanced_sommerfeld_coefficient_mJ_per_K2_per_mol_of_atoms": 2.81, "density_g_per_cm3": 4.87, "volume_Å3_per_atom": 21.61, "magnetic_order": "ferromagnetic", "kind_of_order_is_decided_in_this_method": true, "net_moment_μB_per_formula_unit": 2.67, "dimensions_of_bonding": 3, "is_polar": true, "nearest_neighbours_Å": {"Sc–Pd": 2.68}, "neighbours": {"Sc1": "3 Pd at 2.72 Å and 9 Sc (3 at 3.27, 3 at 3.45 and 3 at 3.48 Å)", "Sc2": "4 Pd (2 at 2.73, 1 at 2.74 and 1 at 3.47 Å) and 11 Sc at 3.39 to 3.54 Å", "Sc3": "4 Pd (2 at 2.68 and 2 at 3.20 Å, the nearest two 94° apart) and 10 Sc at 3.15 to 3.59 Å", "Pd": "9 Sc (6 at 2.68 to 2.74 and 3 at 3.20 to 3.47 Å)"}, "shortest_distances_of_other_pairs_Å": {"Pd–Pd": 3.92}, "lowest_mixture_of_other_formulas": [{"formula": "Sc2Pd", "space_group": "Fd-3m", "share_of_atoms": 0.9, "formation_energy_eV_per_atom": -0.662, "structure_is_from": "the Materials Project"}, {"formula": "Sc", "share_of_atoms": 0.1}], "energy_above_that_mixture_meV_per_atom": 65}, "run_times": {"relaxation_and_ground_state": ["The learned potential PET-MAD, first guess at the structure, which DFT may not use (20 atoms): 12 s on 4 vCPUs (Intel Xeon).", "r²SCAN single point, 2 runs (20 atoms): 40 s (175 k-points, light settings) and 97 s (36 k-points, spin-polarised) on 4 vCPUs (Intel Xeon).", "r²SCAN single point, 11 runs (spin-polarised): from 36 s (20 atoms, 175 k-points, light settings) to 3.1 min (40 atoms, 100 k-points, light settings) on 16 vCPUs, summing to 13 min.", "r²SCAN relaxation (20 atoms, 112 k-points, spin-polarised, 5 steps): 39 s on 16 vCPUs (AMD EPYC).", "r²SCAN single point with band energies (20 atoms, 270 k-points, bands at 72 k-points, spin-polarised): 2.4 min on 16 vCPUs (Intel Xeon).", "Together these used 4.4 vCPU-hours."]}}